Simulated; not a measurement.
{"material": "amorphous Si₀.₈In₀.₂O₁.₁₆N₀.₅ on 4H-SiC", "family": "amorphous insulators on GaN and silicon carbide", "design": {"channel": "4H-SiC", "host": "Si", "guest": "In", "share": 0.2, "nitrogen": 0.3}, "what": "one cell of amorphous Si₀.₈In₀.₂O₁.₁₆N₀.₅", "formula": "In9N23O53Si37", "method": "Quenched from the melt with the learned potential PET-MAD, which also gave the vibrations, and relaxed with its cell in r²SCAN (our DFT code). The gap with vibrations is from one snapshot, so its difference from the gap at rest is noisy. A gap is at Γ. It passes over one filled level for every 20 anions, and up to as many empty ones that are spread over fewer than ten atoms. The optical permittivity is from r²SCAN in VASP.", "check_against_measurements": {"summary": "Barriers for holes were compared with 18 photoemission values from three groups, mostly of simple oxides on GaN. A change of insulator within one group's values was 0.63 eV off, against 1.03 eV for predicting no change, but among the metal oxides alone it was hardly better than predicting no change. Barriers for electrons failed the same check (1.6 eV off, no better than no change), and oxynitrides, the interface's own dipole and the other properties are unchecked.", "properties": {"barrier for holes": {"bar": "missed, with an error in a change of 0.63 eV, where 0.5 was allowed and predicting no change gives 1.03", "least_change_taken_as_resolved": "0.65 eV"}}, "failed": {"barrier for electrons": "an error in a change of 1.63 eV, against a bar of 0.50 and 1.60 for predicting no change"}}, "known_limit": "Against 12 measured cases on GaN and SiC, ten of this method's conduction edges were within about 0.8 eV, as often high as low. MgO's was about 3 eV too low, and that of an oxide of Al and Ti 1.5 eV too high. So a change in the barrier for electrons between insulators was no better than predicting none.", "caveats": ["By our own rule, a cell is partly crystallised if its cations' strongest Bragg peak is over half a perfect crystal's. Glassy ones have 0.15 to 0.4 of it, and some lie between.", "The hybrid's gaps of these glasses can miss those of real films by about 2 eV either way. Silica's is 9.9 eV against a measured 8.9 (Afanas'ev and Stesmans, 2000), and MgO's barriers on GaN are 2.3 eV for holes and 0.1 for electrons, against a measured 1.2 and 2.8 (Supardan and colleagues, 2019)."], "quench_ps": 13.8, "partly_crystallised": false, "density_g_cm3": 3.223, "optical_permittivity_zz": 2.892, "gap_ev": {"r2scan": 2.728, "hse06": 3.722, "dielectric_dependent_pbe0": 5.309, "dielectric_dependent_pbe0_with_vibrations": 5.315}, "cations": {"In": {"anions_around": 3.667, "median_bond_angstrom": 2.132}, "Si": {"anions_around": 4.0, "median_bond_angstrom": 1.647}}, "largest_force_left_ev_angstrom": 0.024, "structure_from_learned_potential": {"lattice_angstrom": [[11.849, 0.0, 0.0], [0.0, 11.849, 0.0], [0.0, 0.0, 11.849]], "sites_fractional": [["O", 0.7494, 0.3427, 0.7333], ["O", 0.5378, 0.0762, 0.3636], ["N", 0.5763, 0.1244, 0.0075], ["O", 0.0204, 0.5032, 0.9225], ["N", 0.9367, 0.7066, 0.8517], ["O", 0.6096, 0.426, 0.0048], ["N", 0.1676, 0.1741, 0.7605], ["Si", 0.973, 0.8406, 0.2709], ["N", 0.6155, 0.9261, 0.6794], ["O", 0.9385, 0.2421, 0.7854], ["O", 0.4897, 0.8267, 0.0204], ["N", 0.7328, 0.111, 0.8242], ["N", 0.2538, 0.7031, 0.5316], ["N", 0.2765, 0.8727, 0.6771], ["Si", 0.1825, 0.5992, 0.4656], ["O", 0.6867, 0.5673, 0.7105], ["Si", 0.5664, 0.8956, 0.1132], ["Si", 0.3066, 0.2077, 0.7259], ["O", 0.8676, 0.8881, 0.1987], ["Si", 0.912, 0.5876, 0.9285], ["O", 0.8351, 0.7581, 0.5846], ["Si", 0.4786, 0.6997, 0.9769], ["Si", 0.2253, 0.2287, 0.3536], ["Si", 0.9002, 0.0694, 0.5472], ["Si", 0.8012, 0.2401, 0.8096], ["O", 0.9016, 0.3568, 0.5019], ["Si", 0.4938, 0.4718, 0.0574], ["O", 0.4152, 0.538, 0.3433], ["N", 0.0523, 0.8808, 0.8168], ["In", 0.4775, 0.5817, 0.5121], ["Si", 0.9723, 0.4499, 0.5714], ["Si", 0.1963, 0.8337, 0.558], ["O", 0.1651, 0.1135, 0.3036], ["O", 0.2468, 0.4799, 0.5113], ["Si", 0.8601, 0.5551, 0.17], ["Si", 0.3913, 0.4177, 0.8344], ["In", 0.3114, 0.6867, 0.7073], ["N", 0.4835, 0.3152, 0.3768], ["O", 0.0629, 0.8036, 0.5828], ["O", 0.7906, 0.0747, 0.6256], ["Si", 0.0465, 0.224, 0.7022], ["N", 0.9517, 0.7528, 0.3844], ["In", 0.4987, 0.6927, 0.2747], ["N", 0.8012, 0.4981, 0.8914], ["Si", 0.5506, 0.1714, 0.1417], ["O", 0.648, 0.2571, 0.1866], ["In", 0.4455, 0.9471, 0.639], ["N", 0.48, 0.6638, 0.6668], ["O", 0.6927, 0.8561, 0.073], ["N", 0.5219, 0.8648, 0.2455], ["Si", 0.8278, 0.2681, 0.4291], ["Si", 0.811, 0.9223, 0.0807], ["O", 0.067, 0.7771, 0.1924], ["In", 0.6724, 0.8094, 0.5465], ["In", 0.1699, 0.9944, 0.7555], ["N", 0.2626, 0.3525, 0.2825], ["O", 0.3333, 0.1605, 0.4075], ["O", 0.2905, 0.4899, 0.776], ["O", 0.3716, 0.093, 0.7053], ["Si", 0.4521, 0.1787, 0.3459], ["O", 0.6962, 0.268, 0.4667], ["O", 0.8267, 0.57, 0.4388], ["Si", 0.5543, 0.936, 0.3733], ["Si", 0.7134, 0.5797, 0.362], ["O", 0.3485, 0.6752, 0.9389], ["O", 0.2353, 0.8796, 0.2899], ["O", 0.6827, 0.9151, 0.4084], ["O", 0.433, 0.1871, 0.2067], ["Si", 0.9133, 0.8527, 0.8511], ["In", 0.119, 0.482, 0.7907], ["O", 0.3024, 0.2947, 0.6177], ["O", 0.8351, 0.2931, 0.2934], ["O", 0.2816, 0.7311, 0.1417], ["O", 0.2079, 0.5369, 0.069], ["O", 0.1429, 0.6562, 0.7571], ["Si", 0.7297, 0.3592, 0.2315], ["O", 0.143, 0.7284, 0.9643], ["O", 0.8905, 0.6255, 0.0583], ["In", 0.9504, 0.2113, 0.1257], ["O", 0.3966, 0.4453, 0.9681], ["Si", 0.715, 0.1342, 0.9664], ["N", 0.611, 0.6646, 0.4174], ["O", 0.5619, 0.6589, 0.8783], ["Si", 0.0789, 0.7418, 0.844], ["O", 0.0308, 0.9565, 0.315], ["O", 0.572, 0.4405, 0.5444], ["O", 0.794, 0.0615, 0.0585], ["Si", 0.1602, 0.9803, 0.3485], ["N", 0.7964, 0.4298, 0.1244], ["Si", 0.7813, 0.4768, 0.7487], ["O", 0.0084, 0.127, 0.6127], ["N", 0.6683, 0.4439, 0.3304], ["Si", 0.1934, 0.7548, 0.2457], ["N", 0.7741, 0.2693, 0.9529], ["Si", 0.603, 0.3664, 0.4384], ["O", 0.7603, 0.6255, 0.2384], ["O", 0.8987, 0.4979, 0.6775], ["N", 0.0403, 0.5517, 0.4911], ["O", 0.4616, 0.4143, 0.1733], ["N", 0.5702, 0.037, 0.1096], ["O", 0.5091, 0.4619, 0.7825], ["O", 0.1479, 0.2771, 0.4572], ["O", 0.3684, 0.2841, 0.8228], ["Si", 0.9511, 0.6057, 0.386], ["Si", 0.3996, 0.4057, 0.2958], ["Si", 0.2408, 0.661, 0.0294], ["Si", 0.9398, 0.8112, 0.5202], ["O", 0.4688, 0.8893, 0.4708], ["In", 0.1456, 0.4905, 0.2253], ["O", 0.8819, 0.1456, 0.4367], ["N", 0.9695, 0.5345, 0.2598], ["Si", 0.7457, 0.407, 0.9902], ["O", 0.5023, 0.6114, 0.0862], ["O", 0.8935, 0.8891, 0.9805], ["O", 0.1888, 0.9523, 0.4812], ["Si", 0.5594, 0.5881, 0.758], ["Si", 0.7274, 0.0006, 0.7256], ["O", 0.819, 0.9077, 0.7729], ["N", 0.1881, 0.6354, 0.3269], ["Si", 0.2013, 0.3576, 0.5544], ["N", 0.0805, 0.3676, 0.6458], ["O", 0.9256, 0.946, 0.5074]]}, "structure_after_r2scan": {"lattice_angstrom": [[11.878, -0.102, 0.048], [-0.102, 11.588, 0.128], [0.048, 0.128, 12.141]], "sites_fractional": [["O", 0.7491, 0.3464, 0.7352], ["O", 0.5374, 0.0751, 0.3586], ["N", 0.5757, 0.13, 0.0098], ["O", 0.0218, 0.4976, 0.9229], ["N", 0.9395, 0.7031, 0.8498], ["O", 0.6089, 0.4191, 0.008], ["N", 0.1668, 0.1767, 0.7598], ["Si", 0.9716, 0.8403, 0.2675], ["N", 0.6152, 0.927, 0.6746], ["O", 0.9369, 0.2414, 0.7827], ["O", 0.489, 0.8297, 0.0211], ["N", 0.7312, 0.1085, 0.8245], ["N", 0.2525, 0.7049, 0.5284], ["N", 0.2743, 0.875, 0.6687], ["Si", 0.1827, 0.6011, 0.461], ["O", 0.6875, 0.5739, 0.7142], ["Si", 0.564, 0.893, 0.1161], ["Si", 0.3067, 0.2105, 0.7268], ["O", 0.871, 0.8906, 0.192], ["Si", 0.9152, 0.584, 0.9303], ["O", 0.8325, 0.757, 0.5786], ["Si", 0.4791, 0.7021, 0.9748], ["Si", 0.2267, 0.232, 0.3585], ["Si", 0.9028, 0.0711, 0.5497], ["Si", 0.8003, 0.2418, 0.811], ["O", 0.8966, 0.3575, 0.5136], ["Si", 0.4944, 0.4691, 0.0564], ["O", 0.4168, 0.5407, 0.342], ["N", 0.0508, 0.8845, 0.8167], ["In", 0.4822, 0.5836, 0.5115], ["Si", 0.971, 0.4539, 0.5753], ["Si", 0.1934, 0.8345, 0.5554], ["O", 0.1585, 0.1211, 0.3062], ["O", 0.2481, 0.4821, 0.5082], ["Si", 0.8634, 0.5551, 0.1688], ["Si", 0.3914, 0.4184, 0.8385], ["In", 0.3111, 0.6858, 0.6991], ["N", 0.481, 0.3139, 0.3738], ["O", 0.0602, 0.8005, 0.5799], ["O", 0.7948, 0.0739, 0.6281], ["Si", 0.0458, 0.2245, 0.7035], ["N", 0.9528, 0.7545, 0.3826], ["In", 0.5055, 0.6875, 0.2743], ["N", 0.8003, 0.5002, 0.8933], ["Si", 0.5526, 0.1711, 0.1428], ["O", 0.6516, 0.2519, 0.1932], ["In", 0.4464, 0.949, 0.634], ["N", 0.4812, 0.6664, 0.6624], ["O", 0.689, 0.8446, 0.0831], ["N", 0.5192, 0.8626, 0.2469], ["Si", 0.8242, 0.2733, 0.4354], ["Si", 0.8073, 0.914, 0.0764], ["O", 0.0666, 0.7802, 0.1918], ["In", 0.6717, 0.8122, 0.5432], ["In", 0.1726, 0.9947, 0.7515], ["N", 0.2628, 0.3557, 0.2859], ["O", 0.3315, 0.1532, 0.4023], ["O", 0.2908, 0.4913, 0.7808], ["O", 0.3689, 0.0932, 0.7041], ["Si", 0.4502, 0.1761, 0.3402], ["O", 0.692, 0.2666, 0.4679], ["O", 0.828, 0.5659, 0.4346], ["Si", 0.5553, 0.9335, 0.3705], ["Si", 0.7165, 0.5808, 0.359], ["O", 0.3487, 0.6769, 0.9419], ["O", 0.233, 0.8874, 0.2851], ["O", 0.6844, 0.9174, 0.4032], ["O", 0.4337, 0.1864, 0.205], ["Si", 0.9119, 0.8501, 0.8497], ["In", 0.1185, 0.4804, 0.7916], ["O", 0.3041, 0.3007, 0.6205], ["O", 0.8358, 0.302, 0.3037], ["O", 0.277, 0.7393, 0.1364], ["O", 0.2079, 0.5375, 0.0726], ["O", 0.1452, 0.6591, 0.7583], ["Si", 0.7316, 0.3589, 0.2335], ["O", 0.1436, 0.7297, 0.961], ["O", 0.8982, 0.624, 0.057], ["In", 0.9596, 0.143, 0.2035], ["O", 0.3975, 0.4413, 0.9696], ["Si", 0.7138, 0.1325, 0.9647], ["N", 0.6162, 0.6655, 0.415], ["O", 0.5583, 0.6697, 0.8723], ["Si", 0.0803, 0.7431, 0.8436], ["O", 0.0282, 0.9618, 0.3087], ["O", 0.5685, 0.4366, 0.5405], ["O", 0.7873, 0.0523, 0.0511], ["Si", 0.1581, 0.9831, 0.347], ["N", 0.7943, 0.4308, 0.1247], ["Si", 0.7823, 0.4827, 0.7528], ["O", 0.0105, 0.1275, 0.6143], ["N", 0.6658, 0.4446, 0.3277], ["Si", 0.1936, 0.7594, 0.2414], ["N", 0.7727, 0.2694, 0.9487], ["Si", 0.5997, 0.3653, 0.4354], ["O", 0.7679, 0.6289, 0.2381], ["O", 0.9002, 0.5039, 0.6798], ["N", 0.0403, 0.5514, 0.4871], ["O", 0.4597, 0.4169, 0.1735], ["N", 0.5667, 0.036, 0.108], ["O", 0.5089, 0.4659, 0.7865], ["O", 0.1525, 0.274, 0.4637], ["O", 0.3687, 0.2824, 0.8233], ["Si", 0.9522, 0.6034, 0.3826], ["Si", 0.4002, 0.4078, 0.2946], ["Si", 0.2401, 0.6645, 0.029], ["Si", 0.9394, 0.8107, 0.5162], ["O", 0.4733, 0.8859, 0.4712], ["In", 0.1455, 0.492, 0.2266], ["O", 0.8832, 0.1501, 0.4406], ["N", 0.971, 0.5351, 0.2591], ["Si", 0.7457, 0.4051, 0.9929], ["O", 0.5071, 0.6111, 0.0797], ["O", 0.8853, 0.8775, 0.977], ["O", 0.1837, 0.9532, 0.4753], ["Si", 0.5592, 0.595, 0.7576], ["Si", 0.7272, 0.9993, 0.7268], ["O", 0.8162, 0.9023, 0.7728], ["N", 0.1907, 0.6392, 0.325], ["Si", 0.2018, 0.359, 0.5568], ["N", 0.0809, 0.3708, 0.6455], ["O", 0.929, 0.949, 0.5034]]}, "run_times": ["r²SCAN and HSE06 on the channel's crystal in our DFT code (8 atoms): 8 s on 16 vCPUs (Intel Xeon).", "melt, quench and vibrations of the glass with PET-MAD, 6 runs (122 atoms): 2,942 to 3,242 s each on 4 vCPUs (AMD EPYC).", "r²SCAN relaxation of the glass in our DFT code, 5 runs (122 atoms): 268 to 362 s each on 16 vCPUs (Intel Xeon).", "levels of the glass in our DFT code, once with HSE06 and twice with dielectric-dependent PBE0, 5 runs (122 atoms): 294 to 440 s each on 16 vCPUs (Intel Xeon).", "r²SCAN relaxation of the glass in our DFT code, with no result: 646 s on 16 vCPUs (Intel Xeon).", "melt and quench of the insulator on the channel with PET-MAD, 10 runs (295 atoms): 784 to 2,052 s each on 16 vCPUs (AMD EPYC, Intel Xeon).", "r²SCAN relaxation of the stack in our DFT code, 10 runs (391 atoms): 206 to 407 s each on 16 vCPUs (Intel Xeon)."]}